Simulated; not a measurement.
{"formula": "Sr5Bi3F", "space_group": "I4/mcm", "property": "orbital make-up of the electronic states", "method": {"name": "r²SCAN+rVV10, with Löwdin's projections of the states", "program": "our DFT code", "known_error": "In our tests on 61 crystals, our DFT code and VASP agreed within 0.05 eV on a centre and 1 point on a share nine times in ten, but another choice of orbitals often changes a share by 10 to 60% of itself, and typically moves a centre by 0.1 eV, or by 0.3 for an early metal's d and 0.7 for a metal's p."}, "notes": ["Our DFT code projects the states on free atoms' orbitals, made orthogonal by Löwdin's method, and our own script averages over energy, so counts and shares are approximate.", "A shell's centre is the mean energy of the middle 80% of its filled states, over all its element's atoms, and its marks are the means around their 10% and 90% points. Its count includes its share of the bonds, so a formally empty shell has one too.", "What a shell has below the lowest energy that is counted, as in the 2s bands of N, O and F, is left out, so its count can be short.", "Energies are from the valence-band top, and states are counted down to −12 eV, or −17 for Bi 6s. A shell may have gaps between its marks, so its centre is a mean and needn't be a level. Weight in a distant band can pull a mark far out, and the centre too.", "The shares of the highest filled and the lowest empty state are means over any states that are degenerate with them. Those within 0.3 eV can differ, since a flatter band nearby can outweigh that state.", "The empty d shell of Sr is projected on for the shares, and not for the counts.", "The d shell of Sr is wide enough to take in part of the neighbours' states, so its weight in the filled states can be too high.", "These states are calculated without spin–orbit coupling, which would split Bi 6p, and could mix or swap the make-up of the band edges.", "The remaining notes are on the crystal's structure and ground state.", "Without spin–orbit coupling, the gap in r²SCAN+rVV10 of a compound of Pb, Bi or Po can be far wider than the real one, as it is in PbTe and Bi₂Te₃.", "With spin–orbit coupling a gap in r²SCAN+rVV10 is usually too narrow, so it needn't be nearer the real one than the gap without."], "caution": "Some of these results are doubtful; see the notes after them.", "values": {"filled_shells": {"Bi 6s": {"electrons_per_atom": 1.8, "centre_eV": -10.18, "lower_mark_eV": -10.4, "upper_mark_eV": -9.9}, "Bi 6p": {"electrons_per_atom": 4.9, "centre_eV": -1.66, "lower_mark_eV": -2.7, "upper_mark_eV": -0.7}, "F 2p": {"electrons_per_atom": 5.8, "centre_eV": -7.52, "lower_mark_eV": -7.6, "upper_mark_eV": -7.5}}, "shares_within_0.3_eV_of_the_valence_band_top_percent": {"Bi 6p": 70, "Sr 4d": 25, "F 2p": 1, "Bi 6s": 1, "the rest": 3}, "shares_within_0.3_eV_of_the_conduction_band_bottom_percent": {"Bi 6s": 16, "Sr 4d": 15, "Bi 6p": 10, "the rest": 58}, "shares_of_the_highest_filled_state_percent": {"Bi 6p": 77, "Sr 4d": 18, "F 2p": 1, "the rest": 2}, "shares_of_the_lowest_empty_state_percent": {"Bi 6s": 24, "Sr 4d": 3, "Bi 6p": 2, "the rest": 71}}, "structure": {"cell": {"a": 9.078, "c": 14.72}, "sites": [["Sr", "4c", 0, 0, 0], ["Sr", "16l", 0.1485, 0.6485, 0.1421], ["Bi", "4a", 0, 0, 0.25], ["Bi", "8h", 0.3449, 0.8449, 0], ["F", "4b", 0, 0.5, 0.25]], "relaxed_in": "r²SCAN+rVV10", "starting_structure": "a guess, made by putting other elements into another crystal's structure, and relaxing or resizing it with learned potentials"}, "ground_state": {"method": "r²SCAN+rVV10", "program": "our DFT code", "energy_above_hull_meV_per_atom": 0, "magnetic_order": "none"}, "notes_on_the_results": {"notes": ["The rest of the states lies in shells that aren't named, such as most elements' outer s, or in no orbital, as between the atoms. At the conduction-band bottom it is so large that the named shells are a poor description. Most metals' empty p shells aren't projected on, so their neighbours' counts and shares take in part of that weight."]}, "run_times": {"this_property": ["Our DFT code, r²SCAN+rVV10 single point with density of states, 2 runs (18 atoms, 4×4×4 k-mesh, 8×8×8 k-mesh for the density of states): 46 to 56 s each on 16 vCPUs (AMD EPYC).", "Of these, the runs added for the analysis of the shells (methods run: r²SCAN+rVV10) used 15 vCPU-minutes.", "Of these, the runs added for the analysis of the band edges (methods run: r²SCAN+rVV10) used 12 vCPU-minutes.", "A calculation may also rest on runs that weren't added for it."]}}